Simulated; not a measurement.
{"formula": "RbNa3Au2Sb2", "space_group": "Pm", "property": "band gap", "method": {"name": "HSE06, without phonons or spin–orbit coupling, but for the values that name the coupling", "program": "dft", "known_error": "In our tests on 27 semiconductors to which it gave under 1 eV, HSE06 missed the measured gap by 0.2 eV on average."}, "notes": ["The change that spin–orbit coupling makes to the gap is from HSE06 made self-consistent with it.", "In our tests on 16 gaps under 4 eV, HSE06 with the coupling was 0.2 eV narrower than measured on average, and it can be 1 eV narrower in an ionic crystal.", "Coordinates of k are in the reciprocal axes of the conventional cell."], "values": {"band_gap_eV": 0.77, "gap_type": "indirect", "valence_top_at": "zone-boundary point k = (0.5, 0, −0.5)", "conduction_bottom_at": "Γ", "least_direct_gap_eV": 1.16, "least_direct_gap_at": "Γ", "band_gap_with_spin_orbit_eV": 0.68, "least_direct_gap_with_spin_orbit_eV": 1.06}, "structure": {"cell": {"a": 5.839, "b": 5.943, "c": 6.722, "beta": 104.24}, "sites": [["Rb", "1a", 0, 0, 0], ["Na", "1a", 0.3725, 0, 0.6655], ["Na", "1b", 0.0881, 0.5, 0.3214], ["Na", "1b", 0.7158, 0.5, 0.6348], ["Au", "2c", 0.5539, 0.2565, 0.1675], ["Sb", "1a", 0.8099, 0, 0.4642], ["Sb", "1b", 0.29, 0.5, 0.8593]], "relaxed_in": "r²SCAN+rVV10", "starting_structure": "a calculated one from the Open Quantum Materials Database"}, "ground_state": {"method": "r²SCAN+rVV10", "program": "dft", "energy_above_hull_meV_per_atom": 39, "band_gap_eV": 0.58, "band_gap_with_spin_orbit_eV": 0.48, "magnetic_order": "none"}, "run_times": {"this_property": ["HSE06 single point with band energies, 2 runs (8 atoms): 9 s (3×3×3 k-mesh, bands at 1 k-point) and 34 s (60 k-points, bands at 8 k-points) on 16 vCPUs (Intel Xeon).", "HSE06+SOC single point with band energies (8 atoms, 3×3×3 k-mesh, bands at 1 k-point): 3.1 min on 16 vCPUs (Intel Xeon).", "Together these used 61 vCPU-minutes."]}}